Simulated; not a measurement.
{"formula": "SrZnF4", "space_group": "I4_1/a", "property": "point defect", "of": {"defect": "Sr on Zn's site"}, "method": {"name": "r²SCAN supercell at one k-point, searched from several starting structures in PBEsol, corrected for its size, and set against HSE06's band edges", "program": "VASP 6.6.1, with our DFT code for the band edges and the permittivity, and pydefect 0.10.1 for the correction", "known_error": "This sort of defect wasn't checked systematically, but donors' levels deeper than 0.1 eV were 0.4 eV from measured ones on average, and anion vacancies' 0.6 eV, and localised holes were up to 0.8 eV too deep; formation energies were 0.5 eV off for Schottky and Frenkel pairs, nearly all in halides, and a like calculation of neutral oxygen vacancies was 0.8 eV off."}, "notes": ["Charges from +2 to −2 were calculated, in a supercell of 60 atoms whose images lie 10.4 Å apart. There, at one mean-value k-point, away from Γ, VASP relaxed 17 defect structures with PBEsol, and then, with r²SCAN, the best at each charge that the defect held. A relaxation stops, often at its first step in the second functional, once it is predicted to gain under 4 meV more in the first or 8 meV in the second, and that gain is counted. One that runs out of steps may have up to 50 meV left. The size correction (after Kumagai and Oba) uses a static permittivity of 8.0 to 11.6 by axis.", "An electron that might trap itself beside it wasn't sought. Only the nearest neighbours are listed, so longer bonds may be left out. HSE06 often makes so wide a gap too narrow, by a few tenths of an eV or, in the widest, by over 2 eV, so levels may lie further from one edge or both than is given, and one just inside the true gap may be missed. The edges' error also passes into the formation energies of charged states, and of those with a shallow or localised carrier.", "The remaining notes are on the crystal's structure and ground state.", "The gap of a halide in r²SCAN is typically 25 to 35% too narrow, by our tests."], "caution": "Some of these results are doubtful; see the notes after them.", "values": {"host_band_gap_eV": 7.6, "stable_charges": [1, 0], "transition_levels": [{"charges": "+1/0", "above_valence_band_eV": 1.83, "below_conduction_band_eV": 5.78, "kind": "hole localised at the defect"}], "formation_energy_with_fermi_level_at_valence_band_top_eV": {"+1": -1.09, "0": 0.73}, "formation_energy_with_fermi_level_in_mid_gap_eV": 0.73, "growth_for_these_energies": {"favours_the_defect": "most", "chemical_potentials_from_elements_at_0_K_eV": {"Sr": -10.54, "Zn": -5.59}, "in_equilibrium_with": ["the phases into which the crystal would decompose, in its place", "solid SrF₂ from the Materials Project", "solid ZnF₂ from the Materials Project"]}, "unpaired_electrons": {"+1": 1, "0": 0}, "capture_of_a_carrier": {"charge_before": 1, "captures": "electron", "zero_phonon_line_eV": 5.78, "relaxation_energy_eV": 2.91, "mean_phonon_energy_meV": 51, "huang_rhys_factor": 57.7, "classical_barrier_to_nonradiative_capture_eV": 0.7, "emission_peak_if_radiative_eV": 2.86, "emission_width_at_300_K_eV": 1.04}}, "structure": {"origin_choice": 2, "cell": {"a": 5.445, "c": 11.635}, "sites": [["Sr", "4a", 0, 0.25, 0.125], ["Zn", "4b", 0, 0.25, 0.625], ["F", "16f", 0.1638, -0.0036, 0.7103]], "relaxed_in": "r²SCAN", "starting_structure": "a measured one from the Crystallography Open Database"}, "ground_state": {"method": "r²SCAN", "program": "our DFT code", "energy_above_hull_meV_per_atom": 17, "magnetic_order": "none"}, "notes_on_the_results": {"notes": ["Aligned by the mean electrostatic potential, HSE06's valence-band top lies 1.23 eV below r²SCAN's, and its conduction-band bottom 0.48 eV above r²SCAN's, whose gap is 5.89 eV with the supercell's settings. Unless it is said below, a deep level stays put while those edges move, so its depth changes by that edge's shift.", "At the level (+1/0) the hole is localised on a pair of F that were 2.63 Å apart. Its energy is taken from the orbital that it empties, in the distorted cell with that orbital filled, since r²SCAN would spread it out, and moves with the valence-band top from r²SCAN to HSE06.", "At a charge of 0, it has 8 F at 2.31 to 2.71 Å, where Zn had 4 F at 1.92 Å. At a charge of +1 the defect has the localised hole. It is shared by two F, which close from 2.63 to 1.97 Å and hold 60% and 37% of its orbital.", "These energies put the crystal 17 meV per atom above its competing phases of other formulas, which is within the functional's error, so it is taken as level with them, which narrows the chemical potentials' range or fixes them.", "At a charge of +1 the defect can capture an electron from the conduction-band bottom, which frees 5.78 eV. The atoms then move, by 7.0 amu^½ Å in mass-weighted distance, and give 2.91 eV to phonons, so the emission peaks at 2.86 eV. Of that relaxation, 0.72 eV is the correction for the cell's size, mostly for the ions' polarisation beyond it. The motion and its forces are only those within the cell. By the forces that set off that motion, the phonons' mean energy is 51 meV, and so the Huang–Rhys factor is 58. That makes the band 0.90 eV wide at half its height in the cold, and 1.04 eV at 300 K. The two states' parabolas cross 0.70 eV up, which is the classical barrier to capture without light. Any error in HSE06's gap passes into these energies. Stiff modes rule the phonons' mean energy, so the Huang–Rhys factor is a lower bound. The electron is taken from its band's edge, though by this method it first traps itself in this crystal, by 0.64 eV, which would lower the zero-phonon line by as much. In our tests in GaN, this method's emission peaks were 0.15 to 0.9 eV too low.", "At a charge of +2 at least one starting structure didn't settle, or rearranged the whole cell, and is left out.", "By this method a hole also traps itself in the perfect crystal, by 1.53 eV, so no more than the rest of its depth binds it to the defect.", "With the Fermi level at the valence-band top, the formation energy is 0.31 eV at a charge of +2. By these runs that charge is never stable, and in a larger cell the defect may not keep it.", "F₂ is taken as no richer than at 1000 K and 1 bar, and all else is at 0 K. With the Fermi level less than 1.09 eV above the valence-band top its energy is below zero, so it would form until it had pushed the Fermi level back. The supercell's shape and volume were held, and the strain around this Sr reaches its images, so the formation energies may be too high or too low.", "Another form of this crystal is 2 meV per atom lower, so this one may be unstable to a distortion that this supercell can't hold."]}, "run_times": {"this_property": ["Our DFT code, r²SCAN single point (12 atoms, 75 k-points): 8 s on 4 vCPUs (AMD EPYC).", "Our DFT code, HSE06 single point with band energies (12 atoms, 32 k-points, bands at 1 k-point): 25 s on 16 vCPUs (AMD EPYC).", "Our DFT code, r²SCAN single point with band energies (12 atoms, 128 k-points, bands at 4 k-points): 9 s on 4 vCPUs (AMD EPYC).", "Our DFT code, r²SCAN DFPT Γ-point phonons, permittivity and Born charges with their ground state (12 atoms, 75 k-points, further k-points of its own for the field's response): 16 s on 16 vCPUs (AMD EPYC).", "pydefect, finite-size charge corrections, 19 runs: 2 to 3 s each on 4 vCPUs, summing to 50 s.", "Its runs, timed or not, include those on the perfect crystal, and any on an element, but not those behind its hull of competing phases."]}}